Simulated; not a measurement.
{"formula": "KNa2VBr6", "space_group": "R3", "property": "effective masses", "method": {"name": "r²SCAN+U+rVV10 without spin–orbit coupling or phonons, as the bare bands' conductivity masses, averaged over each edge's carriers at 300 K", "program": "The DFT code and BoltzTraP2 26.3.1"}, "notes": ["A carrier's mass is the harmonic mean over directions.", "The distance to the next band is the least at one k-point, among the states within 0.1 eV of the edge.", "A density-of-states mass is that of one band with both spins which would hold as many carriers.", "The moments are held in their order, which a real crystal may have lost at 300 K. Another order, even of nearly the same energy, can halve or double a heavy mass.", "These masses can depend strongly on the U, and with the same U two codes differed by a quarter in one of our tests. Real carriers in such a crystal may hop as small polarons, which are left out.", "Coordinates of k are in the reciprocal axes of the conventional cell.", "The remaining notes are on the crystal's structure and ground state.", "In our tests on five chlorides and bromides, the gap in r²SCAN with a U was up to 1.5 eV too narrow.", "r²SCAN+U+rVV10 can choose the wrong magnetic order, or give one to a crystal that really has none."], "caution": "Some of these results are doubtful; see the notes after them.", "structure": {"cell": {"a": 7.25, "c": 19.616}, "sites": [["K", "3a", 0, 0, 0], ["Na", "3a", 0, 0, 0.189], ["Na", "3a", 0, 0, 0.7041], ["V", "3a", 0, 0, 0.5119], ["Br", "9b", 0.0398, 0.3691, 0.1064], ["Br", "9b", 0.0628, 0.6887, 0.2575]], "relaxed_in": "r²SCAN+U+rVV10 (U = 1 eV on V)", "starting_structure": "a calculated one from the Alexandria database"}, "values": {"electron_mass_mₑ": 7.7, "electron_masses_by_direction_mₑ": {"in the ab plane": 7.8, "along c": 7.4}, "electron_density_of_states_mass_mₑ": 3.2, "effective_density_of_conduction_states_at_300_K_per_cm3": 1.4e+20, "conduction_bottom_at": "Γ", "distance_to_the_next_conduction_band_of_its_spin_eV": 1.32, "distance_to_the_conduction_bottom_of_the_other_spin_eV": 1.26, "hole_mass_mₑ": 7.0, "hole_masses_by_direction_mₑ": {"in the ab plane": 5.2, "along c": 21}, "hole_density_of_states_mass_mₑ": 8.2, "effective_density_of_valence_states_at_300_K_per_cm3": 5.8e+20, "valence_top_at": "near k = (0.5, 0.02, 0.1)", "distance_to_the_next_valence_band_of_its_spin_eV": 0.06, "distance_to_the_valence_top_of_the_other_spin_eV": 0.41}, "ground_state": {"method": "r²SCAN+U+rVV10", "program": "dft", "energy_above_hull_meV_per_atom": 49, "magnetic_order": "ferromagnetic", "kind_of_order_is_decided_in_this_method": false}, "notes_on_the_results": {"notes": ["The gap of these bands, 1.44 eV, is well under HSE06's, 2.74, but HSE06 can overstate the gaps of such compounds, so either may be the nearer.", "The remaining notes are on the crystal's structure and ground state.", "The magnetic order is undecided, since the lowest states are too close to rank with confidence. The spins lie 7.3 Å or more apart and hardly couple, so they would be paramagnetic at all but the lowest temperatures.", "The gap depends on the order: in r²SCAN+U+rVV10 and on the same k-points, another state, with opposed spins and no net moment, has a gap that is 0.11 eV wider."], "on_the_method": {"known_error": "We have no test on magnets or on bands as narrow as its electrons' and holes', whose masses depend strongly on the functional and the U, and whose real carriers often hop as small polarons."}}, "run_times": {"this_property": ["r²SCAN+U+rVV10 single point with band energies, 5 runs (10 atoms, 200 k-points, spin-polarised): from 20 s (bands at 1 k-point) to 66 s (bands at 320 k-points) on 16 vCPUs (Intel Xeon), summing to 3.4 min.", "BoltzTraP2, band interpolation and Boltzmann transport (10 atoms, 7 bands, 278 irreducible k-points): 6 s on 4 vCPUs (Intel Xeon).", "Together these used 55 vCPU-minutes."]}}